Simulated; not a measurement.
{"material": "amorphous SiO₂/largely crystalline HfO₂ with an oxide layer of 75% Sm and 25% Ga", "family": "dipole layers between amorphous silica and largely crystalline hafnia", "design": {"dopant": "Sm", "codopant": "Ga", "share": 25}, "added_cations_1e14_per_cm2": {"Ga": 1.81, "Sm": 5.44}, "method": "Learned potentials made this structure. NEP89 quenched the two films, and PET-MAD relaxed them, and then, with every mass set to 25 u, melted the middle of the stack at 5000 K, held it at 3200 K for 4.5 ps, cooled it to 1400 K in 9 ps and then to 100 K, and relaxed it. r²SCAN in our DFT code at 500 eV (PAW, Γ point, dipole correction) then relaxed it for up to 12 steps, towards 0.12 eV/Å. Atoms tagged 0 stayed where the potentials put them, and those tagged 2 moved as one body. The undoped stacks' and crystalline oxides' values were calculated beforehand in our DFT code, with the same PAW files. A threshold shift is the vacuum step of a blank, which is the same stack with a layer of HfO₂, less this stack's. The learned potential is poor for open 4f shells, so it melted Y in place of Sm, and only the DFT relaxation tells the two apart. There Sm is trivalent, with its 4f electrons held in the core, so their levels are left out of the gap.", "check_against_measurements": "This method missed its check: for six elements, differences between mean shifts were 0.32 V off, where 0.25 was allowed and predicting no change gives 0.44. That supports a large change's direction, and not its size. The other quantities are unchecked. No measured shift was compared for Ga. No measured shift was compared for Sm.", "limits": "There is no silicon channel, gate metal or fixed charge, and the layer was put at the interface by hand. The potentials have no explicit long-range electrostatics. PET-MAD's energies favour large dipoles more than r²SCAN's do, so it probably exaggerates differences between layers. The slab's free faces can set its gap. The melt's height is fixed by an assumed volume for each oxide, which the added thickness mostly repeats.", "note": "This is one small glass. Its step scatters from glass to glass by 0.6 to 1.2 V, depending on the layer, so only the mean of many is a prediction. A state's shares are as our DFT code divides it among the atoms, and another division would give other shares.", "caution": "Some of these results are doubtful; see the notes after them.", "zero_of_the_shifts": "The blank only adds HfO₂ to HfO₂, which should shift nothing, yet its vacuum step lies 0.26 ± 0.05 V from that of the stack with no layer, for an unknown cause. So the zero of these shifts is unsure by about that much, and those from the blank were mostly more negative than the measured ones.", "threshold_shift_of_all_cells_V": {"mean": -0.354, "standard_error": 0.072, "cells": 126, "mean_from_the_stack_with_no_layer": -0.102}, "r2SCAN": {"vacuum_step_hafnia_less_silica_eV": -1.408, "slab_gap_eV": 4.026, "highest_filled_state_shares": {"Si": 0.01, "O": 0.94, "Hf": 0.01, "Ga": 0.0, "Sm": 0.03}, "lowest_empty_state_shares": {"Si": 0.0, "O": 0.4, "Hf": 0.59, "Ga": 0.0, "Sm": 0.0}, "threshold_shift_V": -0.01, "largest_force_left_eV_per_angstrom": 0.116, "dopants": {"Ga": {"effective_coordination_number": 3.82, "oxygen_bond_angstrom": 1.852, "share_of_its_oxygens_on_Si": 0.29, "share_of_its_oxygens_on_Hf": 0.43}, "Sm": {"effective_coordination_number": 5.59, "oxygen_bond_angstrom": 2.35, "share_of_its_oxygens_on_Si": 0.57, "share_of_its_oxygens_on_Hf": 0.48}}, "Si_O_Si_bridges": 41, "oxygens_on_one_Si": 14, "O_O_bonds": 0}, "structure_from_the_learned_potentials": {"cell_angstrom": [10.5, 10.5, 29.0], "elements": "Si O O Si Si Si Si O O Si Si O Si O O O O O O Si O O Si O O O O Si O Si O Si O O O O O O Si O O O Si O Si O Si Si O Si O Si Si O O Si O O O O O O O Si O Si O O O O O O O O O Hf Hf Hf O O O Hf O Hf O Hf O Hf Hf Hf O O O Hf O O Hf Hf O O Hf Hf O O O Hf O O Hf O O Hf O O O O O Hf Hf O O Hf O O Hf O O Hf Hf O O O O O O O O O O O Hf O O O O O O O O O Ga O Sm Sm O O O Sm Ga Sm Sm O O Sm", "tags": "00011000001101010111011001100101111101110100111110001101111001001010101012121222221222212211211211212121112211121121212211221222211121121121112211111111111111111111", "positions_angstrom": [[0.76, 0.581, 5.828], [4.452, 4.374, 7.993], [8.65, 3.185, 6.717], [3.877, 3.399, 12.097], [10.067, 5.099, 10.266], [4.683, 7.5, 6.527], [5.706, 1.906, 5.92], [0.191, 9.733, 6.534], [2.17, 0.05, 5.175], [8.631, 1.666, 6.127], [6.339, 7.155, 10.644], [4.778, 7.011, 10.233], [9.533, 9.768, 7.677], [5.646, 1.531, 16.633], [4.379, 6.017, 5.914], [0.786, 4.296, 11.08], [1.183, 1.844, 6.753], [1.651, 0.304, 10.781], [8.876, 5.219, 11.279], [8.331, 0.812, 12.489], [5.341, 3.475, 5.655], [6.864, 0.637, 11.685], [9.218, 7.643, 16.49], [3.704, 10.429, 7.43], [3.813, 7.754, 7.883], [3.196, 1.936, 12.049], [0.154, 6.581, 9.894], [9.352, 4.511, 7.32], [2.787, 3.875, 6.017], [1.348, 4.964, 12.447], [4.206, 8.718, 5.536], [4.358, 0.781, 15.905], [10.253, 9.944, 9.115], [0.451, 4.85, 13.79], [8.541, 10.344, 13.771], [4.321, 10.168, 11.424], [7.197, 1.58, 5.377], [6.59, 8.671, 11.18], [3.275, 4.273, 9.121], [6.591, 6.322, 12.012], [8.646, 0.603, 7.37], [9.514, 6.797, 17.909], [1.56, 3.396, 6.964], [2.054, 3.38, 8.509], [3.457, 7.187, 9.346], [2.75, 4.262, 12.946], [1.072, 7.481, 10.881], [3.18, 0.759, 10.96], [2.357, 8.105, 10.091], [7.62, 7.162, 7.676], [9.89, 1.242, 5.134], [4.726, 0.668, 8.46], [5.889, 10.098, 10.929], [3.934, 3.924, 10.551], [8.622, 8.436, 7.673], [0.15, 10.18, 10.669], [7.177, 6.866, 9.249], [3.76, 1.361, 9.553], [5.292, 3.542, 12.815], [9.582, 4.357, 8.916], [0.354, 4.46, 6.685], [0.224, 8.736, 11.424], [4.675, 0.869, 5.2], [4.265, 4.461, 6.369], [9.52, 0.558, 11.378], [3.661, 10.243, 5.805], [2.696, 5.772, 9.225], [8.454, 5.859, 7.091], [1.56, 6.558, 12.139], [5.608, 1.663, 7.537], [9.459, 6.633, 15.225], [6.298, 7.531, 6.788], [2.307, 4.96, 19.892], [6.462, 1.564, 23.863], [4.753, 10.058, 18.329], [5.024, 1.563, 22.338], [5.913, 1.242, 18.572], [10.279, 5.058, 22.333], [6.136, 10.312, 22.051], [8.907, 5.057, 23.802], [3.61, 6.818, 21.858], [10.274, 1.563, 22.335], [0.46, 1.88, 16.005], [5.022, 8.564, 22.343], [3.608, 10.316, 21.855], [7.609, 10.312, 23.436], [8.868, 3.303, 21.85], [3.353, 6.834, 19.755], [7.612, 6.811, 23.436], [7.613, 3.308, 23.434], [2.332, 1.494, 19.686], [5.559, 7.17, 15.574], [3.651, 8.568, 23.816], [0.901, 4.93, 18.389], [8.046, 2.222, 15.762], [8.862, 6.813, 21.851], [3.351, 10.104, 19.78], [8.78, 0.067, 19.633], [1.21, 8.563, 23.863], [7.505, 4.894, 19.716], [2.359, 6.813, 23.44], [8.859, 3.331, 19.765], [6.145, 3.311, 22.042], [7.771, 8.331, 16.222], [4.463, 6.798, 17.862], [3.456, 3.24, 19.707], [0.896, 3.311, 22.043], [6.468, 5.059, 23.863], [1.279, 1.356, 17.867], [2.416, 7.034, 15.206], [1.998, 9.961, 18.137], [2.361, 3.311, 23.437], [1.723, 6.814, 18.243], [9.657, 8.586, 19.954], [0.888, 6.813, 22.05], [4.618, 8.445, 20.274], [0.886, 10.314, 22.049], [8.506, 6.688, 19.724], [2.357, 10.314, 23.439], [8.903, 8.563, 23.806], [4.134, 4.535, 15.845], [5.862, 8.563, 17.237], [3.652, 1.563, 23.812], [3.617, 3.309, 21.854], [5.955, 5.215, 18.38], [6.137, 6.814, 22.052], [1.216, 5.06, 23.863], [10.273, 8.564, 22.336], [5.028, 5.06, 22.339], [10.005, 0.217, 18.09], [7.57, 1.804, 19.574], [2.059, 8.48, 20.116], [8.859, 10.314, 21.849], [4.784, 5.248, 20.185], [4.764, 1.423, 20.239], [6.463, 8.562, 23.866], [10.043, 5.18, 20.114], [10.022, 1.642, 20.247], [1.21, 1.566, 23.864], [2.976, 1.232, 16.689], [0.717, 8.522, 18.486], [4.18, 1.836, 14.672], [3.656, 5.062, 23.808], [8.902, 1.558, 23.808], [0.818, 4.853, 16.337], [5.791, 10.276, 9.299], [10.398, 8.731, 16.524], [5.091, 3.299, 18.519], [4.851, 9.738, 15.819], [8.354, 2.363, 12.879], [3.92, 6.365, 15.939], [2.138, 3.337, 17.966], [2.422, 3.148, 15.492], [7.185, 6.916, 14.157], [6.898, 7.19, 18.67], [7.262, 10.066, 18.349], [7.468, 4.815, 14.264], [9.196, 0.476, 15.753], [0.86, 6.185, 15.051], [9.102, 4.014, 15.884], [7.361, 4.102, 12.184], [9.848, 3.535, 18.076], [7.093, 4.584, 16.915], [5.969, 3.287, 15.201]]}, "structure_after_r2SCAN": {"cell_angstrom": [10.5, 10.5, 29.0], "elements": "Si O O Si Si Si Si O O Si Si O Si O O O O O O Si O O Si O O O O Si O Si O Si O O O O O O Si O O O Si O Si O Si Si O Si O Si Si O O Si O O O O O O O Si O Si O O O O O O O O O Hf Hf Hf O O O Hf O Hf O Hf O Hf Hf Hf O O O Hf O O Hf Hf O O Hf Hf O O O Hf O O Hf O O Hf O O O O O Hf Hf O O Hf O O Hf O O Hf Hf O O O O O O O O O O O Hf O O O O O O O O O Ga O Sm Sm O O O Sm Ga Sm Sm O O Sm", "tags": "00011000001101010111011001100101111101110100111110001101111001001010101012121222221222212211211211212121112211121121212211221222211121121121112211111111111111111111", "positions_angstrom": [[0.76, 0.581, 5.828], [4.452, 4.374, 7.993], [8.65, 3.185, 6.717], [3.717, 3.418, 12.057], [10.006, 5.134, 10.259], [4.683, 7.5, 6.527], [5.706, 1.906, 5.92], [0.191, 9.733, 6.534], [2.17, 0.05, 5.175], [8.631, 1.666, 6.127], [6.249, 7.196, 10.594], [4.68, 7.134, 10.229], [9.533, 9.768, 7.677], [4.971, 1.673, 16.564], [4.379, 6.017, 5.914], [0.732, 4.342, 11.056], [1.183, 1.844, 6.753], [1.619, 0.268, 10.727], [8.828, 5.246, 11.288], [8.258, 0.804, 12.451], [5.341, 3.475, 5.655], [6.836, 0.745, 11.55], [8.744, 7.751, 16.395], [3.704, 10.429, 7.43], [3.813, 7.754, 7.883], [2.999, 1.991, 11.943], [0.07, 6.615, 9.854], [9.352, 4.511, 7.32], [2.787, 3.875, 6.017], [1.252, 5.046, 12.416], [4.206, 8.718, 5.536], [3.743, 0.909, 15.776], [10.215, 9.962, 9.117], [0.343, 4.904, 13.755], [8.24, 10.207, 13.627], [4.295, 10.239, 11.442], [7.197, 1.58, 5.377], [6.52, 8.688, 11.235], [3.254, 4.303, 9.1], [6.434, 6.259, 11.88], [8.646, 0.603, 7.37], [8.924, 6.899, 17.814], [1.56, 3.396, 6.964], [2.054, 3.38, 8.509], [3.373, 7.222, 9.32], [2.638, 4.33, 12.904], [0.979, 7.526, 10.834], [3.124, 0.774, 10.92], [2.249, 8.142, 10.021], [7.62, 7.162, 7.676], [9.89, 1.242, 5.134], [4.726, 0.668, 8.46], [5.85, 10.128, 10.918], [3.898, 3.973, 10.534], [8.622, 8.436, 7.673], [0.101, 10.203, 10.665], [7.121, 6.906, 9.231], [3.763, 1.376, 9.539], [5.12, 3.48, 12.79], [9.582, 4.357, 8.916], [0.354, 4.46, 6.685], [0.131, 8.761, 11.415], [4.675, 0.869, 5.2], [4.265, 4.461, 6.369], [9.499, 0.606, 11.389], [3.661, 10.243, 5.805], [2.649, 5.792, 9.189], [8.454, 5.859, 7.091], [1.48, 6.62, 12.093], [5.608, 1.663, 7.537], [9.027, 6.792, 15.086], [6.298, 7.531, 6.788], [1.652, 5.116, 19.84], [5.744, 1.733, 23.769], [4.198, 10.192, 18.257], [4.306, 1.732, 22.244], [5.284, 1.404, 18.472], [9.561, 5.228, 22.239], [5.418, 10.481, 21.957], [8.189, 5.226, 23.708], [2.892, 6.988, 21.764], [9.556, 1.732, 22.241], [-0.197, 2.082, 15.966], [4.303, 8.733, 22.249], [2.89, 10.485, 21.761], [6.891, 10.48, 23.342], [8.15, 3.472, 21.756], [2.717, 7.003, 19.657], [6.894, 6.98, 23.342], [6.894, 3.477, 23.34], [1.696, 1.656, 19.587], [5.098, 7.322, 15.482], [2.932, 8.737, 23.721], [0.282, 5.103, 18.341], [7.39, 2.24, 15.752], [8.144, 6.982, 21.757], [2.748, 10.274, 19.676], [8.16, 0.232, 19.536], [0.492, 8.732, 23.769], [6.846, 5.065, 19.598], [1.641, 6.982, 23.346], [8.193, 3.506, 19.671], [5.427, 3.48, 21.948], [7.324, 8.49, 16.113], [3.871, 7.019, 17.755], [2.83, 3.422, 19.594], [0.177, 3.48, 21.948], [5.75, 5.228, 23.769], [0.718, 1.51, 17.758], [1.94, 7.235, 15.075], [1.46, 10.102, 18.034], [1.643, 3.48, 23.343], [1.115, 6.993, 18.208], [8.994, 8.739, 19.886], [0.17, 6.982, 21.956], [3.969, 8.602, 20.191], [0.168, 10.483, 21.955], [7.872, 6.846, 19.616], [1.639, 10.483, 23.345], [8.184, 8.732, 23.712], [3.618, 4.757, 15.866], [5.339, 8.74, 17.126], [2.934, 1.732, 23.718], [2.899, 3.478, 21.76], [5.328, 5.376, 18.23], [5.419, 6.983, 21.958], [0.497, 5.229, 23.769], [9.555, 8.733, 22.241], [4.31, 5.229, 22.245], [9.502, 0.283, 18.084], [6.943, 1.96, 19.448], [1.418, 8.68, 20.065], [8.14, 10.483, 21.755], [4.116, 5.413, 20.06], [4.11, 1.588, 20.135], [5.744, 8.731, 23.772], [9.377, 5.343, 20.042], [9.339, 1.806, 20.168], [0.492, 1.735, 23.77], [2.346, 1.348, 16.536], [0.128, 8.732, 18.457], [3.604, 1.964, 14.542], [2.938, 5.231, 23.714], [8.184, 1.727, 23.714], [0.288, 5.069, 16.299], [5.753, 10.231, 9.288], [9.933, 8.822, 16.456], [4.495, 3.458, 18.434], [4.279, 9.88, 15.705], [8.352, 2.308, 13.006], [3.422, 6.59, 15.855], [1.549, 3.502, 17.886], [1.856, 3.366, 15.352], [6.812, 7.055, 14.018], [6.297, 7.376, 18.544], [6.715, 10.264, 18.138], [7.144, 4.867, 14.156], [8.577, 0.456, 15.723], [0.41, 6.352, 14.991], [8.659, 3.998, 15.757], [7.243, 4.003, 12.085], [9.272, 3.675, 18.038], [6.55, 4.756, 16.844], [5.454, 3.434, 15.144]]}, "notes_on_the_results": {"known_limit": "Where our DFT code holds a lanthanide's 4f shell in the core, it uses pslibrary's PAW files with an added f projector. That projector was set by agreement with VASP, so a repeat in VASP isn't wholly independent. "}, "run_times": ["melt and quench of 2 cells with the learned potential PET-MAD, 64 runs (164 atoms): 3,313 to 5,301 s each on 4 vCPUs (AMD EPYC, Intel Xeon).", "r²SCAN relaxation in our DFT code, 128 runs (164 atoms): 157 to 1,051 s each on 16 vCPUs (AMD EPYC, Intel Xeon).", "HSE06 single point in our DFT code, 4 runs (164 atoms): 526 to 1,251 s each on 16 vCPUs (AMD EPYC, Intel Xeon)."]}